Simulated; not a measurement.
{"formula": "Sn2SiS4", "space_group": "P2_1/c", "property": "electric field gradients and quadrupole couplings", "method": {"name": "r²SCAN+rVV10", "program": "dft", "known_error": "In our tests on 74 crystals, 83 quadrupole couplings of various elements lay typically 10% from the measured ones, and within 25% four times in five, though small ones can be far off."}, "notes": ["The gradients are for atoms at rest. Vzz is the tensor's principal value of largest size. A coupling is the size of eQVzz/h, for the isotope's tabulated quadrupole moment Q (Stone, IAEA, INDC(NDS)-0833, 2021). A site's number counts its element's sites in the structure's order.", "Spin–orbit coupling is left out, which can move the gradients at and beside Sn. In our tests it moved some heavy elements' by next to nothing, and Bi's in Bi₂Se₃ by over half.", "The remaining notes are on the crystal's structure and ground state.", "A crystal with this formula and space group has been made, but this one began from another, predicted structure, and needn't have the same arrangement of atoms.", "The gap in r²SCAN+rVV10 is typically 20 to 30% too narrow, by our tests."], "caution": "Some of these results are doubtful; see the notes after them.", "values": {"sites": {"Sn1": {"Vzz_1e21_V_per_m2": -9.77, "asymmetry": 0.7}, "Sn2": {"Vzz_1e21_V_per_m2": -12.9, "asymmetry": 0.45}, "Si": {"Vzz_1e21_V_per_m2": 0.82, "asymmetry": 0.44}, "S1": {"Vzz_1e21_V_per_m2": 6.76, "asymmetry": 0.89, "Vzz_axis": "at 16° to its shortest bond (to Si)", "isotope": "33S", "quadrupole_coupling_size_MHz": 11.3, "highest_NQR_line_MHz": 6.37}, "S2": {"Vzz_1e21_V_per_m2": 5.68, "asymmetry": 0.9, "Vzz_axis": "at 14° to its shortest bond (to Si)", "isotope": "33S", "quadrupole_coupling_size_MHz": 9.54, "highest_NQR_line_MHz": 5.37}, "S3": {"Vzz_1e21_V_per_m2": 5.71, "asymmetry": 0.99, "isotope": "33S", "quadrupole_coupling_size_MHz": 9.59, "highest_NQR_line_MHz": 5.52}, "S4": {"Vzz_1e21_V_per_m2": 6.34, "asymmetry": 0.63, "Vzz_axis": "at 12° to its shortest bond (to Si)", "isotope": "33S", "quadrupole_coupling_size_MHz": 10.6, "highest_NQR_line_MHz": 5.66}}}, "structure": {"cell": {"a": 8.564, "b": 6.791, "c": 12.802, "beta": 108.9}, "sites": [["Sn", "4e", 0.0582, 0.1588, 0.3745], ["Sn", "4e", 0.4268, 0.6741, 0.1251], ["Si", "4e", 0.2177, 0.2237, 0.6576], ["S", "4e", 0.0416, 0.7198, 0.9281], ["S", "4e", 0.2812, 0.0185, 0.2552], ["S", "4e", 0.2857, 0.5235, 0.2627], ["S", "4e", 0.3498, 0.1984, 0.5421]], "relaxed_in": "r²SCAN+rVV10", "starting_structure": "a guess, made by putting other elements into another crystal's structure, and relaxing or resizing it with learned potentials"}, "ground_state": {"method": "r²SCAN+rVV10", "program": "dft", "energy_above_hull_meV_per_atom": 4, "magnetic_order": "none"}, "notes_on_the_results": {"notes": ["By Löwdin's projections, S1's p orbital along the axis of Vzz holds 1.39 electrons, and the two across it 1.61 each on average; S3's p orbital along the axis of Vzz holds 1.39 electrons, and the two across it 1.60 each on average; S4's p orbital along the axis of Vzz holds 1.40 electrons, and the two across it 1.61 each on average. These counts move charge from anions to cations, so they compare only between sites with like neighbours, and to about 0.03 electron. In our tests such counts followed large changes of a gradient, but not always those of about 10%.", "Where the asymmetry is near 1, Vzz's sign and axis say little."]}, "run_times": {"this_property": ["r²SCAN+rVV10 single point with electric field gradients (28 atoms, 60 k-points): 19 s on 16 vCPUs (AMD EPYC).", "r²SCAN+rVV10 single point (28 atoms, 60 k-points): 29 s on 16 vCPUs (AMD EPYC).", "Together these used 13 vCPU-minutes."]}}